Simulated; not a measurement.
{"formula": "LiN3", "space_group": "C2/m", "property": "the elastic constants, and the bulk, shear and Young's moduli", "method": {"name": "small strains, starting from the crystal as relaxed in PBE", "program": "our DFT code", "run_in": "PBE", "as_run": ["Our DFT code strained the relaxed crystal, in PBE."], "by_quantity": ["elastic constant C₁₁, elastic constant C₁₂, elastic constant C₁₃, elastic constant C₃₃, elastic constant C₄₄, elastic constant C₆₆: PBE; from a calculation that gave no moduli"], "in_general": "The cell is strained slightly along each independent direction, its atoms are relaxed, and the elastic constants are read from the stresses, in the ground state's own method and magnetic order. The moduli are Hill's means for a dense polycrystal at 0 K. They say how a perfect crystal gives at first, and nothing of when it yields or breaks. Our DFT code, VASP or ABINIT gives the forces and stresses, and our own scripts fit the constants to them. Outside our DFT code they also relax the atoms, and they correct VASP's stress for its cutoff."}, "notes": ["Our DFT code strained the relaxed crystal, in PBE."], "caution": "Some of these results are doubtful; see the notes after them.", "values": {"bulk_modulus_in_GPa": null, "shear_modulus_in_GPa": null, "Young's_modulus_in_GPa": null}, "structure": {"cell": {"a": 5.697, "b": 3.363, "c": 5.012, "beta": 108.13}, "sites": [["Li", "2a", 0, 0, 0], ["N", "2d", 0, 0.5, 0.5], ["N", "4i", 0.3964, 0, 0.2561]], "relaxed_in": "PBE", "starting_structure": "a calculated one from the Materials Project"}, "notes_on_the_results": {"notes": ["Elastic constants in GPa (atoms relaxed under strains of about 1%, x along a and y in the plane of a and b): C₁₁ = 54.2, C₁₂ = 19.7, C₁₃ = 10.5, C₂₂ = 46.7, C₂₃ = 19.6, C₃₃ = 139, C₄₄ = 1.1, C₅₅ = 10.6, C₆₆ = 13.3, C₁₅ = 7.6, C₂₅ = 2.1, C₃₅ = 20.5, C₄₆ = −3.7.", "No moduli are given, since a strain in the proportions ε₄ = 1, ε₆ = 0.3 costs too little to tell whether the crystal is mechanically stable."]}, "run_times": {"this_calculation": ["Our DFT code, PBE relaxation in a fixed cell for the elastic constants, 9 runs (4 atoms, 405 k-points): from 4 s (4 steps) to 11 s (5 steps) on 4 vCPUs (AMD EPYC), summing to 66 s."]}}